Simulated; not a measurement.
{"material": "Ga0.75Sc0.25N with La on 12.5% of the cation sites, stress-free", "series": ["Wurtzites with 6 La on cation sites, in a cell of 48 formula units, stress-free: the host changes", "Ga0.75Sc0.25N with 6 X on cation sites, in a cell of 48 formula units, stress-free: the element X changes", "Ga0.75Sc0.25N with n La on cation sites, in a cell of 48 formula units, stress-free: the number n changes"], "method": "Plane-wave PAW DFT in our DFT code, with static nuclei, in a neutral periodic cell of 48 formula units, Ga30Sc12La6N48. Structures were searched with the learned potential PET-MAD, which also proposed the steps, and relaxed on r²SCAN+rVV10's forces at the k-point (¼, ¼, ¼). Values in r²SCAN, PBEsol and LDA are each relaxed again in that functional, on its own lattice, and HSE06's are single points on the r²SCAN+rVV10 structures. Energies, gaps and charges are taken on four k-points that include Γ, after a search for lower electronic states, which also tries spin in the main method, and in the others if the gap is narrow. A gap is between the last filled and the first empty level there, a defect's included. The smooth cutoff is centred at 570 eV, or 510 eV in HSE06. The cell's size and c/a are free, and it keeps its hexagonal or cubic shape. The cations are in one fixed quasi-random arrangement. Coordinations are Hoppe's effective ones, with their weighted bond lengths. The layered structure is the wurtzite's own cell, relaxed with each column's mean buckling held at zero, so it needn't be a minimum. Rock salt and zinc blende have a quasi-random arrangement of their own. Two cells' levels are lined up by the mean electrostatic potential at their N atoms. There is no vibrational, surface or interface energy.", "known_errors": ["The checks against measurements give mean differences, for r²SCAN+rVV10 unless another method is named. Our marks were set beforehand. A value's is in brackets, and changes between compositions or stresses have to be within 50% of their size, with 80% going the right way.", "The lattice constant a, against AlScN and GaScN films: 0.8% off on 13 values (mark 1%); the changes are 31% off; 9 of 9 go the right way. This met our marks.", "The ratio c/a, against AlScN, AlBN, GaScN and ZnMgO films: 0.9% off on 20 values (mark 1.5%); the changes are 33% off; 12 of 12 go the right way. This met our marks.", "The HSE06 gap, against AlScN, AlBN, AlYN and ZnMgO films: 12% off on 13 values (mark 10%); the changes are 39% off; 7 of 8 go the right way. This missed our marks.", "The dopant's share past which rock salt is lower than wurtzite, against where it first appears in films: 33% off on 4 values (mark 25%). This missed our marks. It's 49% against 35 to 40% in AlScN, 37% against 58% in ZnMgO, and 19% against 30% in AlCrN.", "Other dopants weren't checked, nor the effects of vacancies or strain.", "VASP's r²SCAN+rVV10 differs by 1% on 7 energies (of 339 meV per formula unit on average).", "In undoped crystals, on 33 energies (of 350 meV per formula unit on average), the differences from the RPA are 3% for r²SCAN+rVV10, 5% for r²SCAN, 9% for PBEsol, 6% for LDA and 4% for HSE06.", "A doped cell's stress-free phases are searched twice, the second time harder. So a lower form may remain.", "Another quasi-random arrangement of the dopants changed 36 energies between phases by 5% on average, and 27 meV per formula unit at most."], "energy_over_the_wurtzite_phase_meV_per_formula_unit": {"layered hexagonal (held flat)": {"r²SCAN+rVV10": 231.6, "r²SCAN": 238.1, "PBEsol": 204.7, "LDA": 209.8, "HSE06": 235.5, "methods_agree_on_the_sign": "yes"}, "zinc blende": {"r²SCAN+rVV10": 55.1, "r²SCAN": 55.1, "PBEsol": 52.3, "LDA": 51.6, "HSE06": 61.3, "methods_agree_on_the_sign": "yes"}}, "lowest_of_these": {"r²SCAN+rVV10": "wurtzite", "r²SCAN": "wurtzite", "PBEsol": "wurtzite", "LDA": "wurtzite", "HSE06": "wurtzite"}, "changes": {"from": "GaN with Sc on 25% of the cation sites, stress-free", "the layered hexagonal (held flat) phase's energy over the wurtzite phase's, in meV per formula unit": {"r²SCAN+rVV10": -36.6, "r²SCAN": -40.7, "PBEsol": -43.6, "LDA": -42.3, "HSE06": -40.6, "methods_agree_on_the_sign": "yes"}, "the zinc blende phase's energy over the wurtzite phase's, in meV per formula unit": {"r²SCAN+rVV10": 3.2, "r²SCAN": 3.5, "PBEsol": 5.5, "LDA": 4.5, "HSE06": 4.7, "methods_agree_on_the_sign": "yes"}, "the wurtzite phase's gap, in eV": {"r²SCAN+rVV10": -0.75, "r²SCAN": -0.73, "PBEsol": -0.71, "LDA": -0.81, "HSE06": -0.74, "methods_agree_on_the_sign": "yes"}, "the wurtzite phase's last filled and first empty levels, in eV": {"HSE06": [0.21, -0.52]}}, "phases": {"wurtzite": {"search": "PET-MAD relaxed 51 starts, of which 51 kept this phase, and r²SCAN+rVV10 refined 2.", "r²SCAN+rVV10": {"a_A": 3.381, "c_A": 5.269, "c_over_a": 1.559, "mean_u": 0.3897, "least_and_most_buckling_of_a_column_A": [0.36, 0.71], "volume_per_cation_site_A3": 26.07, "by_element": {"Ga": {"coordination": 3.9, "bond_A": 1.97, "bader_charge_e": 1.61}, "La": {"coordination": 4.2, "bond_A": 2.352, "bader_charge_e": 1.84}, "Sc": {"coordination": 3.9, "bond_A": 2.097, "bader_charge_e": 1.89}, "N": {"coordination": 3.6, "bond_A": 2.01, "bader_charge_e": -1.71}}}, "r²SCAN": {"a_A": 3.388, "c_A": 5.288}, "PBEsol": {"a_A": 3.381, "c_A": 5.26}, "LDA": {"a_A": 3.35, "c_A": 5.208}, "gap_eV": {"r²SCAN+rVV10": 2.08, "r²SCAN": 2.1, "PBEsol": 1.67, "LDA": 1.78, "HSE06": 2.92}}, "layered hexagonal (held flat)": {"r²SCAN+rVV10": {"a_A": 3.526, "c_A": 4.744, "c_over_a": 1.345, "mean_u": 0.5, "least_and_most_buckling_of_a_column_A": [0.0, 0.0], "volume_per_cation_site_A3": 25.54, "by_element": {"Ga": {"coordination": 3.6, "bond_A": 1.984, "bader_charge_e": 1.62}, "La": {"coordination": 4.6, "bond_A": 2.364, "bader_charge_e": 1.82}, "Sc": {"coordination": 4.5, "bond_A": 2.135, "bader_charge_e": 1.9}, "N": {"coordination": 3.6, "bond_A": 2.036, "bader_charge_e": -1.72}}}, "r²SCAN": {"a_A": 3.527, "c_A": 4.789}, "PBEsol": {"a_A": 3.532, "c_A": 4.71}, "LDA": {"a_A": 3.503, "c_A": 4.655}, "gap_eV": {"r²SCAN+rVV10": 1.63, "r²SCAN": 1.63, "PBEsol": 1.25, "LDA": 1.4, "HSE06": 2.34}, "last_filled_and_first_empty_levels'_shifts_from_the_wurtzite_phase_eV": {"HSE06": [0.47, -0.11]}}, "rock salt": {"search": "PET-MAD relaxed 27 starts, of which 0 kept this phase, and r²SCAN+rVV10 refined 2.", "not_found": "In r²SCAN+rVV10 it distorted past our own limit of 0.40 Å rms. It ended 0.49 Å rms from that lattice's sites. That end lies at +340.5 meV per formula unit from the wurtzite phase."}, "zinc blende": {"search": "PET-MAD relaxed 51 starts, of which 51 kept this phase, and r²SCAN+rVV10 refined 2.", "r²SCAN+rVV10": {"a_A": 4.708, "volume_per_cation_site_A3": 26.09, "by_element": {"Ga": {"coordination": 4.0, "bond_A": 1.973, "bader_charge_e": 1.6}, "Sc": {"coordination": 4.0, "bond_A": 2.084, "bader_charge_e": 1.87}, "La": {"coordination": 4.0, "bond_A": 2.352, "bader_charge_e": 1.81}, "N": {"coordination": 3.7, "bond_A": 2.013, "bader_charge_e": -1.69}}}, "r²SCAN": {"a_A": 4.72}, "PBEsol": {"a_A": 4.706}, "LDA": {"a_A": 4.663}, "gap_eV": {"r²SCAN+rVV10": 1.99, "r²SCAN": 2.0, "PBEsol": 1.58, "LDA": 1.68, "HSE06": 2.83}, "last_filled_and_first_empty_levels'_shifts_from_the_wurtzite_phase_eV": {"HSE06": [-0.04, -0.14]}}}, "r²SCAN+rVV10_structure_of_the_wurtzite_phase": {"cell_A": [[10.142, 0.0, 0.0], [0.0, 11.71, 0.0], [0.0, 0.0, 10.538]], "fractional_positions": {"Ga": "0.0036 0.0004 0.0028; 0.1654 0.2415 0.0196; 0.9922 0.1563 0.2485; 0.1699 0.4144 0.2404; 0.9906 0.0011 0.5001; 0.0008 0.1489 0.7571; 0.0000 0.4869 0.0178; 0.1633 0.9247 0.2557; 0.0097 0.5170 0.5033; 0.1581 0.7606 0.5161; 0.9946 0.6745 0.7630; 0.1631 0.9202 0.7482; 0.3461 0.1645 0.2570; 0.5053 0.4069 0.2638; 0.5119 0.2400 0.5045; 0.3374 0.4992 0.0205; 0.4961 0.7608 0.9979; 0.5091 0.9224 0.2536; 0.4953 0.7540 0.5010; 0.5024 0.9167 0.7468; 0.8426 0.2392 0.0046; 0.6646 0.1639 0.2514; 0.6697 0.0058 0.5016; 0.8280 0.2303 0.5000; 0.6730 0.1549 0.7496; 0.8294 0.7626 0.0018; 0.8275 0.9316 0.2481; 0.6571 0.4986 0.5012; 0.6658 0.6829 0.7623; 0.8387 0.9198 0.7601", "La": "0.1648 0.2531 0.4820; 0.1784 0.4182 0.7748; 0.0059 0.6733 0.2388; 0.8390 0.4055 0.7235; 0.6656 0.4956 0.9849; 0.8056 0.7563 0.5086", "Sc": "0.1677 0.7537 0.9759; 0.3257 0.9945 0.0126; 0.4935 0.2485 0.9942; 0.3402 0.9859 0.4837; 0.3343 0.1505 0.7499; 0.4953 0.4165 0.7227; 0.3358 0.6861 0.2430; 0.3411 0.5190 0.4724; 0.3448 0.6741 0.7399; 0.6678 0.0010 0.9928; 0.8312 0.4003 0.2640; 0.6516 0.6674 0.2381", "N": "0.0013 0.9989 0.1890; 0.1696 0.2404 0.2114; 0.9767 0.1544 0.4299; 0.1622 0.4474 0.4277; 0.9987 0.9921 0.6888; 0.1593 0.2268 0.7047; 0.0043 0.1615 0.9482; 0.1723 0.4129 0.9982; 0.9985 0.4769 0.1995; 0.1867 0.7802 0.1682; 0.0073 0.6757 0.4599; 0.1468 0.9177 0.4420; 0.0117 0.5275 0.6864; 0.1587 0.7568 0.7110; 0.9872 0.6564 0.9601; 0.1575 0.9262 0.9324; 0.3362 0.0020 0.2167; 0.5028 0.2495 0.1965; 0.3631 0.1561 0.4424; 0.5073 0.4012 0.4536; 0.3340 0.9822 0.6849; 0.5136 0.2359 0.6919; 0.3220 0.1622 0.9520; 0.4621 0.4102 0.9210; 0.3447 0.4983 0.2113; 0.4975 0.7702 0.1816; 0.3233 0.7006 0.4466; 0.5252 0.9095 0.4389; 0.3426 0.5149 0.6651; 0.5174 0.7615 0.6860; 0.3450 0.6579 0.9454; 0.4926 0.9169 0.9332; 0.6616 0.0075 0.1908; 0.8310 0.2317 0.1904; 0.6662 0.1641 0.4390; 0.8330 0.4143 0.4689; 0.6694 0.9932 0.6943; 0.8385 0.2086 0.6815; 0.6763 0.1730 0.9356; 0.8627 0.3956 0.9499; 0.6627 0.4884 0.2065; 0.8113 0.7729 0.1918; 0.6203 0.6461 0.4292; 0.8292 0.9404 0.4318; 0.6534 0.5257 0.6973; 0.8346 0.7568 0.7281; 0.6633 0.6942 0.9480; 0.8458 0.9215 0.9451"}}, "run_times": ["one phase's search with PET-MAD, and its r²SCAN+rVV10 relaxations in our DFT code, 6 runs (96 atoms): 136 to 327 s each on 8 vCPUs (AMD EPYC).", "one route's r²SCAN+rVV10 relaxations and elastic bands in our DFT code, with starts and steps from PET-MAD (96 atoms): 665 s on 8 vCPUs (AMD EPYC).", "r²SCAN+rVV10 single points in our DFT code, with a search for lower electronic states and Bader charges (96 atoms): 590 s on 16 vCPUs (AMD EPYC).", "the phases, bands and saddle relaxed again in r²SCAN, in our DFT code, with steps from PET-MAD (96 atoms): 556 s on 8 vCPUs (AMD EPYC).", "r²SCAN single points in our DFT code, with a search for lower electronic states (96 atoms): 275 s on 16 vCPUs (Intel Xeon).", "the phases, bands and saddle relaxed again in PBEsol, in our DFT code, with steps from PET-MAD (96 atoms): 409 s on 8 vCPUs (AMD EPYC).", "PBEsol single points in our DFT code, with a search for lower electronic states (96 atoms): 47 s on 16 vCPUs (AMD EPYC).", "the phases, bands and saddle relaxed again in LDA, in our DFT code, with steps from PET-MAD (96 atoms): 531 s on 8 vCPUs (AMD EPYC).", "LDA single points in our DFT code, with a search for lower electronic states (96 atoms): 99 s on 16 vCPUs (AMD EPYC).", "HSE06 single points in our DFT code, with a search for lower electronic states (96 atoms): 1,703 s on 16 vCPUs (AMD EPYC)."]}